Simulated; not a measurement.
{"formula": "SrBi2Ta2O9", "space_group": "Aea2", "property": "Seebeck coefficient against doping and temperature", "of": {"carriers": "electrons"}, "method": {"name": "Boltzmann equation at a constant relaxation time, on r²SCAN's bands with spin–orbit coupling", "program": "The DFT code and BoltzTraP2 26.3.1", "known_error": "In our only tests with gaps over 1 eV in r²SCAN, on three oxides and TiCoSb, whose gaps reach 2.2 eV, it fell short of all 14 measured coefficients, typically by a third. Our checks add no k-points between the lines that a note describes, so a value can occasionally be off by several times what they show, above all where many bands cross near an edge, as in a supercell."}, "notes": ["Each mass is that of one parabolic band with as many electrons and the same conductivity or Seebeck coefficient.", "While one sign of carrier conducts, the coefficient depends on how the relaxation time changes with energy, and not on its length. The second set of values has scattering in proportion to the density of states, which in doped crystals missed measurements by more, nearly always falling short, and sometimes had the wrong sign.", "Doping only moves the Fermi level in the static crystal's bands, which is crude at 10²¹ per cm³. Phonon drag and polarons are left out, and whether the crystal can be so doped or so heated isn't calculated."], "caution": "Some of these results are doubtful; see the notes after them.", "values": {"net_doping_per_cm3": [1e+18, 1e+19, 1e+20, 1e+21], "seebeck_coefficient_microvolt_per_K": {"300 K": [-470, -272, -98, -32], "600 K": [-562, -365, -184, -65], "900 K": [-627, -430, -241, -93]}, "seebeck_coefficient_with_scattering_by_density_of_states_microvolt_per_K": {"300 K": [-453, -254, -48, -21], "600 K": [-506, -307, -113, -36], "900 K": [-555, -357, -166, -50]}, "seebeck_coefficient_by_axis_microvolt_per_K": {"a": {"300 K": [-470, -272, -96, -33], "600 K": [-561, -364, -183, -65], "900 K": [-627, -430, -242, -91]}, "b": {"300 K": [null, null, null, null], "600 K": [null, null, null, null], "900 K": [null, null, null, null]}, "c": {"300 K": [-469, -272, -100, -31], "600 K": [-562, -365, -184, -64], "900 K": [-627, -429, -241, -94]}}, "conductivity_over_relaxation_time_1e18_per_ohm_m_s": {"300 K": [0.054, 0.53, 5.1, 37], "600 K": [0.049, 0.49, 4.6, 36], "900 K": [0.044, 0.44, 4.3, 35]}, "conductivity_over_relaxation_time_by_axis_1e18_per_ohm_m_s": {"a": {"300 K": [0.078, 0.78, 7.5, 56], "600 K": [0.072, 0.71, 6.7, 54], "900 K": [0.065, 0.64, 6.2, 52]}, "b": {"300 K": [null, null, null, null], "600 K": [null, null, null, null], "900 K": [null, null, null, null]}, "c": {"300 K": [0.082, 0.82, 7.8, 55], "600 K": [0.075, 0.75, 7.1, 55], "900 K": [0.068, 0.68, 6.6, 53]}}, "fermi_level_above_the_conduction_band_bottom_eV": {"300 K": [-0.09, -0.02, 0.08, 0.32], "600 K": [-0.22, -0.1, 0.05, 0.31], "900 K": [-0.38, -0.2, 0.0, 0.3]}, "conductivity_mass_in_electron_masses": {"300 K": [0.53, 0.53, 0.55, 0.76], "600 K": [0.57, 0.58, 0.61, 0.77], "900 K": [0.64, 0.64, 0.66, 0.8]}, "seebeck_mass_in_electron_masses": {"300 K": [0.83, 0.81, 0.76, 1.1], "600 K": [0.85, 0.85, 0.9, 1.1], "900 K": [0.94, 0.94, 0.98, 1.1]}, "highest_power_factor_over_relaxation_time_1e10_W_per_m_K2_s": {"300 K": 6.3, "600 K": 19, "900 K": 34}, "doping_at_that_power_factor_per_cm3": {"300 K": 5e+20, "600 K": 4e+20, "900 K": 5e+20}, "seebeck_coefficient_at_that_power_factor_microvolt_per_K": {"300 K": -58, "600 K": -107, "900 K": -133}, "with_a_coefficient_of_at_least_100_microvolt_per_K": {"highest_power_factor_over_relaxation_time_1e10_W_per_m_K2_s": {"300 K": 5.3}, "doping_at_that_power_factor_per_cm3": {"300 K": 4e+19}, "seebeck_coefficient_at_that_power_factor_microvolt_per_K": {"300 K": -152}}, "gap_of_these_bands_eV": 2.84}, "structure": {"cell": {"a": 5.554, "b": 25.159, "c": 5.585}, "sites": [["Sr", "4a", 0, 0, 0], ["Bi", "8b", 0.0064, 0.2003, 0.1081], ["Ta", "8b", 0.0004, 0.0833, 0.5016], ["O", "4a", 0, 0, 0.4866], ["O", "8b", 0.0113, 0.158, 0.477], ["O", "8b", 0.2385, 0.424, 0.7305], ["O", "8b", 0.2406, 0.0744, 0.7507], ["O", "8b", 0.2455, 0.2501, 0.8035]], "relaxed_in": "r²SCAN", "starting_structure": "a calculated one from the Alexandria database"}, "ground_state": {"method": "r²SCAN", "program": "dft", "energy_above_hull_meV_per_atom": 5, "magnetic_order": "none"}, "notes_on_the_results": {"notes": ["The bands have a gap of 2.84 eV, against a gap of 2.86 eV without spin–orbit coupling.", "The sums count the calculated bands' states within 1.2 eV of the band edges, with BoltzTraP2's limit on the Fermi function's argument (fd._FD_XMAX) set to 60. For the second set, our script finds the mean squared velocity at each energy in bins of 0.005 meV, on up to eight randomly shifted k-meshes.", "BoltzTraP2 interpolated the bands from 688 k-points that symmetry leaves distinct, and misses further points near the edges by about 1 meV. The crystal's lattice planes lie up to 12.6 Å apart, so each k-point near a band edge was put on a line of 16 across the zone, at right angles to those planes. As a check, the sums were repeated with lines of half as many, and with a Fourier series that is smoother from one line to the next, each time with other random shifts. That changes the given tables of Seebeck coefficients and conductivities by 5% or less, with a coefficient's size taken as at least 86 μV/K and at most 500. Any that it changes by over 5%, or doesn't give, is null, as is an axis's coefficient wherever its conductivity is. So is any mass or power factor that rests on one, or itself changes by over 10%, or whose best doping isn't settled.", "The values without an axis are for grains of all orientations side by side. It can conduct under 5% as well along b as it does at best, so the coefficient there is of little use.", "The highest power factor is sought among the dopings of 10¹⁷ to 10²¹ per cm³ that give the coefficient the carriers' own sign, and leave the Fermi level within 0.5 eV of the gap. At 300 K its coefficient is under 100 μV/K in size, so the carriers' own conduction of heat would leave a poor thermoelectric.", "The remaining notes are on the crystal's structure and ground state.", "The crystal lies 5 meV per atom above another structure of this formula, a measured one (COD 1525918) in space group Cmc2_1.", "Without spin–orbit coupling, a wide gap in r²SCAN of an oxide of Bi is typically within about 10% of the measured edge of absorption."]}, "run_times": {"this_property": ["r²SCAN+SOC single point with band energies, 3 runs (28 atoms, 32 k-points): from 55 s (bands at 27 k-points) to 2.5 min (bands at 125 k-points) on 16 vCPUs (AMD EPYC), summing to 5.7 min.", "r²SCAN+SOC single point with band energies, 3 runs (28 atoms, 32 k-points): from 4.3 min to 11 min (both of those: bands at 162 k-points) on 16 vCPUs (Intel Xeon), summing to 23 min.", "BoltzTraP2, band interpolation and Boltzmann transport, 3 runs (28 atoms, 46 bands): from 25 s (372 irreducible k-points) to 29 s (688 irreducible k-points) on 4 vCPUs (AMD EPYC), summing to 81 s.", "Together these used 7.8 vCPU-hours."]}}